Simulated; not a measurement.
{"formula": "Ba2(BO3)Br", "space_group": "P-3m1", "property": "lattice thermal conductivity", "of": {"temperature_K": 300}, "method": {"name": "the phonons' Boltzmann equation with three-phonon, four-phonon and isotope scattering, and wave-like tunnelling between branches, on forces from r²SCAN", "program": "The DFT code, phono3py 4.13 and FourPhonon 1.3, with our own scripts for the force constants", "known_error": "In our test of r²SCAN near 300 K on 44 crystals that are bonded in three dimensions, it lay typically 13% above single crystals' measured values and 50% above polycrystals', and one in ten was off by a factor of 2."}, "notes": ["The crystal is taken as perfectly ordered, and any mixing of its elements on one kind of site, as in a solid solution, would usually lower the conductivity, and greatly if their masses differ widely.", "The conductivity is a mean over directions, for the perfect lattice as it is at 0 K, whether or not that survives to this temperature.", "The force constants were fitted to the forces in 86 randomly displaced supercells, with Born charges found by perturbation theory with r²SCAN.", "The strongest bonds set the cubic forces' share, which says little of a loosely held atom.", "The carriers' medians are weighted by the heat that each mode carries, and that of the free path needn't be the product of the other two. These medians follow whichever modes still carry the heat, so more scattering can raise them.", "The carriers' speed along a direction is only its part that way, and the figures that name no direction are of the mean.", "Branches are counted from the lowest at each wavevector.", "The phonons' mesh has 605 wavevectors, and a listed mode's share of the heat is that of all its equivalent wavevectors together. The modes nearest Γ also stand for the longer waves that the mesh misses, so their shares, and those of the lowest frequencies, depend on the mesh.", "Tunnelling between branches is in the conductivity, and is left out of the shares of the heat and of the medians.", "An element's sites are numbered in the order in which the structure lists them.", "Wavevectors q are in the reciprocal axes of the conventional cell.", "The remaining notes are on the crystal's structure and ground state.", "The gap in r²SCAN is typically 20 to 30% too narrow, by our tests."], "values": {"conductivity_W_per_m_K": 1.8, "conductivity_by_axis_W_per_m_K": {"a": 2.2, "b": 2.2, "c": 1.1}, "isotopically_pure_conductivity_W_per_m_K": 1.8, "conductivity_in_100_nm_grains_W_per_m_K": 1.3, "conductivity_by_axis_within_one_100_nm_grain_W_per_m_K": {"a": 1.6, "b": 1.6, "c": 0.74}, "frequency_below_which_heat_is_carried_in_100_nm_grains_cm-1": {"50%": 49, "90%": 135}, "percent_of_heat_by_the_lowest_three_branches_in_100_nm_grains": 65, "lattice_thermal_diffusivity_mm2_per_s": 1.2, "isochoric_heat_capacity_MJ_per_m3_K": 1.53, "heat_carriers": {"median_free_path_nm": 24, "median_speed_km_per_s": 1.9, "median_lifetime_ps": 10, "percent_of_heat_capacity_that_carries_half_the_heat": 0.93}, "heat_carriers_along_the_best_direction": {"median_speed_km_per_s": 1.6, "median_lifetime_ps": 9.7, "percent_of_heat_capacity_that_carries_half_the_heat": 0.6}, "heat_carriers_along_the_worst_direction": {"median_speed_km_per_s": 1.0, "median_lifetime_ps": 12, "percent_of_heat_capacity_that_carries_half_the_heat": 0.34}, "frequency_below_which_heat_is_carried_cm-1": {"50%": 37, "90%": 102}, "percent_of_heat_by_frequency_cm-1": {"0 to 20": 22, "20 to 40": 31, "40 to 60": 23, "60 to 80": 9, "80 to 100": 5, "100 to 120": 2, "120 to 140": 2, "140 to 160": 1, "160 to 180": 1, "180 to 200": 2, "over 200": 3}, "percent_of_heat_by_branch": {"1": 27, "2": 26, "3": 21, "4": 5, "5": 5, "6": 1, "7 to 42": 15}, "modes_that_carry_the_most_heat": [{"branch": 1, "at": "q = (1/11, 0, 0)", "equivalent_wavevectors": 6, "frequency_cm-1": 12, "speed_km_per_s": 1.9, "lifetime_ps": 110, "percent_of_heat": 6.2}, {"branch": 3, "at": "q = (1/11, 0, 0)", "equivalent_wavevectors": 6, "frequency_cm-1": 29, "speed_km_per_s": 4.3, "lifetime_ps": 18, "percent_of_heat": 5.1}, {"branch": 2, "at": "q = (1/11, 0, 0)", "equivalent_wavevectors": 6, "frequency_cm-1": 15, "speed_km_per_s": 2.3, "lifetime_ps": 60, "percent_of_heat": 5.0}, {"branch": 3, "at": "q = (0, 1/11, 1/5)", "equivalent_wavevectors": 6, "frequency_cm-1": 33, "speed_km_per_s": 3.8, "lifetime_ps": 17, "percent_of_heat": 3.2}, {"branch": 3, "at": "q = (1/11, 0, 1/5)", "equivalent_wavevectors": 6, "frequency_cm-1": 33, "speed_km_per_s": 3.8, "lifetime_ps": 15, "percent_of_heat": 2.9}, {"branch": 1, "at": "q = (1/11, 0, 1/5)", "equivalent_wavevectors": 6, "frequency_cm-1": 18, "speed_km_per_s": 2.1, "lifetime_ps": 42, "percent_of_heat": 2.6}, {"branch": 2, "at": "q = (0, 0, 1/5)", "equivalent_wavevectors": 2, "frequency_cm-1": 10, "speed_km_per_s": 1.6, "lifetime_ps": 180, "percent_of_heat": 2.4}, {"branch": 1, "at": "q = (0, 0, 1/5)", "equivalent_wavevectors": 2, "frequency_cm-1": 10, "speed_km_per_s": 1.6, "lifetime_ps": 180, "percent_of_heat": 2.4}], "heat_capacity_weighted_anharmonic_linewidth_percent_of_frequency": 2.9, "cubic_forces_at_classical_thermal_displacements_percent_of_harmonic": 15, "four_phonon_percent_of_heat_carrying_phonons_scattering": 10, "tunnelling_percent_of_conductivity": 8}, "structure": {"cell": {"a": 5.527, "c": 11.089}, "sites": [["Ba", "2d", "1/3", "2/3", 0.0733], ["Ba", "2d", "1/3", "2/3", 0.7019], ["B", "2c", 0, 0, 0.1322], ["O", "6i", 0.1449, 0.8551, 0.8681], ["Br", "2d", "1/3", "2/3", 0.3874]], "relaxed_in": "r²SCAN", "starting_structure": "a calculated one from the Open Quantum Materials Database"}, "ground_state": {"method": "r²SCAN", "program": "dft", "energy_above_hull_meV_per_atom": 0, "magnetic_order": "none"}, "notes_on_the_results": {"notes": ["The conductivity would be 12% higher without four-phonon scattering, and 2% lower in the relaxation-time approximation.", "Our own correction for the longest sound waves, which phono3py's mesh samples poorly, gives 13% of the conductivity.", "The grains' walls are taken to scatter every phonon. The conductivity in grains includes 0.15 W/(m K) of tunnelling, which was calculated again with the walls' scattering added to the modes' widths. The values by axis within one grain include tunnelling.", "Tunnelling isn't calculated again for the mean values without four-phonon scattering and with one isotope of each element, but is held at 0.15 W/(m K).", "By the fitted force constants, the lowest optical mode at Γ is 50 cm⁻¹, moving the atoms mostly perpendicular to c, with 60% of its kinetic energy on Ba (54% on Ba2) and 33% on Br; and the lowest mode of the waves that double the cell, at A, is 20 cm⁻¹, moving the atoms mostly perpendicular to c, with 72% of its kinetic energy on Ba (40% on Ba1 and 31% on Ba2), 13% on O and 12% on Br. Under 40 cm⁻¹ the fit can be off by tens of cm⁻¹, and can hide a weak instability. A mode can be low because its atoms are heavy, so these shares needn't show which atom is held most loosely.", "A separate calculation of its harmonic spectrum, by frozen waves, found no imaginary mode at its own wavevectors."]}, "run_times": {"this_property": ["Drawing of randomly displaced supercells: 1 s on 4 vCPUs (AMD EPYC).", "r²SCAN single point, 42 runs: from 13 s (42 atoms, 3 k-points) to 23 s (70 atoms, 2 k-points) on 4 vCPUs (AMD EPYC), summing to 13 min.", "r²SCAN single point, 48 runs: from 8 s (42 atoms, 2×2×2 k-mesh) to 20 s (70 atoms, 2×2×2 k-mesh) on 16 vCPUs (AMD EPYC), summing to 9.2 min.", "r²SCAN DFPT permittivity and Born charges with their ground state (14 atoms, 36 k-points, further k-points of its own for the field's response): 12 s on 16 vCPUs (AMD EPYC).", "phono3py and FourPhonon, phonon Boltzmann transport with three-phonon scattering and randomly sampled four-phonon processes, after a fit of force constants to given forces (14 atoms, 605 three-phonon q-points): 4.4 min on 16 vCPUs (AMD EPYC).", "Together these used 4.5 vCPU-hours."]}}